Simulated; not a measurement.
{"formula": "Ca2CuO3", "space_group": "Immm", "property": "the thermal expansion, the Grüneisen parameter, and the volume and bulk modulus when warm", "method": {"name": "quasi-harmonic phonons, starting from the crystal as relaxed in r²SCAN", "program": "The DFT code; the learned potential PET-OMat", "settings": {"functional": "PBEsol", "axes": false}, "run_in": "PBEsol", "by_quantity": ["bulk modulus: PBEsol, Reuss's bound at 300 K, on the crystal relaxed again in that", "Grüneisen parameter: PBEsol, quasi-harmonic to first order, at 300 K, on the crystal relaxed again in that", "heat capacity: PBEsol, quasi-harmonic to first order, at constant pressure, with the electrons' part, if any, at 300 K, on the crystal relaxed again in that", "linear thermal expansion: PBEsol, quasi-harmonic to first order, at 300 K, on the crystal relaxed again in that; a mean over directions", "mean linear thermal expansion: PBEsol, quasi-harmonic to first order, on the crystal relaxed again in that; a mean over directions"], "in_general": "Phonons at a few wavevectors are calculated with the crystal pulled and pushed, after relaxing it in the chosen functional. Grüneisen's relation gives the expansion, at the volume of 0 K. Further anharmonicity and magnetic disorder are left out. For 50 simple crystals at 300 K, PBEsol and r²SCAN were typically 5–10% off measurement, and one time in ten a quarter off (Adachi, 2009; Corruccini and Gniewek, 1961; others). The DFT code gives the forces and stresses. Our own scripts take the compliance and the phonons by finite differences, and sum over the modes. Learned potentials, on structures that they relaxed, usually guide the choice of wavevectors and swelling.", "caveats": ["Learned potentials only chose its wavevectors and screened its stability.", "Here the full approximation takes each frequency as a straight line in the strain. In our test on seven cubic crystals, a fifth to a third of its rise over the first-order value came from that simplification.", "This first-order formula was chosen here over the full quasi-harmonic one because it matched measured expansions better, and this crystal may have been among those compared."]}, "values": {"mean_linear_thermal_expansion_at_300_K_by_PBEsol_in_10⁻⁶/K": 13.6, "mean_linear_thermal_expansion_from_300_to_1000_K_by_PBEsol_in_10⁻⁶/K": 15.2, "mean_Grüneisen_parameter_at_300_K_by_PBEsol": 1.64, "thermal_pressure_coefficient_at_300_K_by_PBEsol_in_MPa/K": 4.63, "Reuss_bulk_modulus_at_300_K_by_PBEsol_in_GPa": "110.3 (and 117.2 at 0 K without vibrations)", "heat_capacity_at_constant_pressure_at_300_K_by_PBEsol_in_J/(K·mol_of_atoms)": 21.4, "volume_at_300_K_with_vibrations_by_PBEsol_in_Å³_per_atom": "12.41 (and 12.21 without them)", "mean_linear_thermal_expansion_at_300_K_in_the_full_quasi-harmonic_approximation_by_PBEsol_in_10⁻⁶/K": 14.5, "share_of_the_positive_part_of_the_expansion_at_300_K_that_modes_with_a_negative_Grüneisen_parameter_cancel_by_PBEsol_in_%": 0}, "structure": {"cell": {"a": 3.248, "b": 3.774, "c": 12.142}, "sites": [["Ca", "4i", 0, 0, 0.3504], ["Cu", "2a", 0, 0, 0], ["O", "2d", 0.5, 0, 0.5], ["O", "4i", 0, 0, 0.1604]], "relaxed_in": "r²SCAN", "starting_structure": "a measured one from the Crystallography Open Database"}, "notes_on_the_results": {"notes": ["Thermal expansion, quasi-harmonic to first order, in the DFT code with PBEsol, after relaxing the crystal again in that method, to 12.21 Å³ per atom. Its largest moment there is 0.23 μB, where r²SCAN gave 0.48. The phonons are frozen waves at 3 special wavevectors, in supercells of up to 24 atoms, with the crystal pulled and pushed by up to 0.8%. The wavevectors were chosen by the learned potential PET-OMat, which gives 15.2 × 10⁻⁶/K for the mean coefficient, on a structure that the potential relaxed and DFT didn't. In our tests such a set typically missed a denser one's mean coefficient by 1%, and one time in ten by 4%.", "At 300 K the mean linear coefficient is 13.6 × 10⁻⁶/K. The mean coefficient is 6.1 at 100 K, 11.6 at 200 K, 14.5 at 400 K, 15.0 at 500 K, 15.5 at 700 K and 15.7 at 1000 K, and averages 15.2 from 300 to 1000 K. By 1300 K its mean length has changed by over 1.7%, beyond which this first-order theory isn't trusted. At face value, and if the crystal stays solid, it gives 15.9 at 1300 K. The modes and the stiffness are kept as at 0 K, so a real crystal's coefficient usually rises further when hot.", "At 300 K the coefficient is the mean Grüneisen parameter, 1.64, times the heat capacity, 2.83 J/(K cm³), over three times the bulk modulus, 113.3 GPa by Reuss's bound, all at the volume that zero-point motion gives at 0 K. The first two multiply to the thermal pressure coefficient, by which the pressure rises at fixed volume: 4.63 MPa/K. The full quasi-harmonic approximation, which lets the crystal soften as it swells, gives 14.5 × 10⁻⁶/K, which is no surer. Here the full approximation takes each frequency as a straight line in the strain. In our test on seven cubic crystals, a fifth to a third of its rise over the first-order value came from that simplification.", "The lowest third of the modes, at 168 cm⁻¹ on average and with 56% of their kinetic energy on Ca, have a Grüneisen parameter of 1.82, and add 5.7 × 10⁻⁶/K to the mean coefficient. For the middle third (260 cm⁻¹, 50% on O) those are 1.77 and 5.1, and for the highest (446 cm⁻¹, 84% on O) 1.23 and 2.8. In our test, a finer set of wavevectors typically moved such a parameter by under 0.1, but by up to 0.4, and a frequency by up to 6%. No mode at these wavevectors has a negative Grüneisen parameter.", "Zero-point motion changes the static crystal's volume by +0.94%, and warming to 300 K by a further +0.72%, which makes 12.41 Å³ per atom. That takes the bulk modulus from the static crystal's 117.2 GPa to 110.3. The heat capacity at 300 K is 21.0 J/(K·mol of atoms) at constant volume, and 21.4 at constant pressure. Of each, 0.1 is the electrons'.", "The calculated modes' frequencies follow, in cm⁻¹ at the volume of 0 K, with each one's Grüneisen parameter under an even pressure in brackets. At q = (1/4, 1/4, 0), which stands for 25.0% of the zone: 116 (0.17), 124 (0.93), 161 (2.40), 171 (2.53), 200 (1.70), 215 (3.03), 218 (2.52), 256 (1.41), 258 (1.90), 268 (2.21), 286 (0.95), 288 (1.18), 321 (1.42), 365 (1.26), 407 (1.11), 486 (1.11), 503 (1.13), 595 (1.57). At q = (1/4, 1/4, 1), which stands for 25.0% of the zone: 134 (0.16), 136 (2.90), 164 (1.88), 182 (2.49), 208 (1.64), 210 (2.06), 213 (2.52), 227 (1.41), 262 (1.59), 267 (1.98), 277 (1.75), 299 (1.67), 318 (1.28), 366 (1.06), 417 (1.18), 441 (1.24), 541 (0.94), 593 (1.62). At q = (1/4, 1/4, 1/2), which stands for 50.0% of the zone: 124 (0.76), 126 (1.48), 168 (2.55), 176 (2.03), 199 (1.79), 212 (2.67), 225 (2.08), 241 (2.01), 249 (1.43), 269 (1.71), 280 (1.74), 298 (1.37), 321 (1.33), 372 (1.10), 404 (1.25), 458 (1.16), 529 (1.02), 594 (1.59). Here q is in the reciprocal axes of the conventional cell.", "In DFT the crystal is stable at the wavevectors that were calculated, near the volume that zero-point motion gives it, and hasn't been tested elsewhere. The electrons are smeared by 0.25 eV, which can hide an instability that comes from states near the Fermi level. The crystal is stable throughout the zone in the learned potential PET-OMat, on a structure that the potential relaxed and DFT didn't. Left out are defects, melting and other changes of phase, and any anharmonicity beyond the modes' shift with strain. The spins keep their order at 0 K, so what its loss does to the volume, which makes Invar and other magnets shrink, is left out too."], "on_the_method": {"caveats": ["The wavevectors were chosen by the learned potential PET-OMat, which gives 15.2 × 10⁻⁶/K for the mean coefficient, on a structure that the potential relaxed and DFT didn't. In our tests such a set typically missed a denser one's mean coefficient by 1%, and one time in ten by 4%.", "For the middle third (260 cm⁻¹, 50% on O) those are 1.77 and 5.1, and for the highest (446 cm⁻¹, 84% on O) 1.23 and 2.8. In our test, a finer set of wavevectors typically moved such a parameter by under 0.1, but by up to 0.4, and a frequency by up to 6%."]}}, "run_times": {"this_calculation": ["PBEsol single point, 2 runs (12 atoms, spin-polarised): 5 s (60 k-points) and 12 s (288 k-points) on 4 vCPUs (AMD EPYC).", "PBEsol single point, 54 runs (spin-polarised): from 13 s (12 atoms, 600 k-points) to 95 s (24 atoms, 112 k-points) on 16 vCPUs, summing to 34 min.", "PBEsol relaxation (12 atoms, 135 k-points, spin-polarised, 6 steps): 6 s on 16 vCPUs (AMD EPYC).", "The learned potential PET-OMat, relaxation, and quasi-harmonic phonons in supercells (6-atom unit cell): 23 s on 4 vCPUs (AMD EPYC).", "Together these used 9.0 vCPU-hours."]}}